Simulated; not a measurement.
{"material": "amorphous Ta₆₃Al₂₄La₁₃ oxide", "nominal_atomic_percent": {"Al": 7.67, "La": 4.15, "O": 68.05, "Ta": 20.13}, "how_its_cells_were_made": "The learned potential PET-MAD-S 1.6 cooled 6 melts of about 100 atoms (starting temperature 4000 to 4400 K) at 88 to 96 K/ps, with its pressure corrected to DFT's, to 45% of their starting temperature, and then to 300 K in a few ps. VASP, in r²SCAN+rVV10 without spin, then relaxed each glass's atoms and volume at 0 K. Springs kept the hot anions from pairing. So fast a quench leaves more disorder than a real glass has, and the composition may really crystallise or unmix.", "cell": "Number 1 of 6. One cell's values scatter about the glass's.", "atoms_in_the_cell": {"Al": 8, "La": 4, "O": 68, "Ta": 20}, "structure": {"method": "A learned potential's quench, last relaxed in r²SCAN+rVV10 by our DFT code.", "cubic_cell_side_angstrom": 10.807, "positions_angstrom": {"Al": [[6.63, 5.79, 8.42], [4.16, 1.98, 8.79], [8.03, 7.84, 0.11], [7.68, 8.86, 5.02], [10.19, 7.07, 5.13], [5.77, 3.42, 5.52], [5.42, 8.63, 1.57], [3.11, 8.85, 0.25]], "La": [[1.23, 3.31, 0.94], [0.3, 10.09, 5.71], [2.24, 3.25, 4.83], [7.32, 5.49, 2.64]], "O": [[9.19, 2.71, 7.86], [0.11, 5.57, 1.01], [9.95, 6.64, 3.41], [4.72, 0.04, 5.29], [0.51, 9.34, 2.57], [7.04, 3.16, 6.76], [5.85, 2.2, 4.31], [0.45, 9.02, 8.07], [1.78, 3.71, 7.19], [4.28, 6.74, 3.77], [4.91, 9.76, 0.29], [4.99, 6.02, 7.49], [9.68, 0.96, 4.72], [8.29, 4.91, 8.68], [5.81, 5.0, 4.71], [9.88, 5.91, 6.4], [10.25, 6.79, 9.49], [1.0, 7.66, 5.43], [4.3, 8.05, 5.92], [3.75, 3.71, 9.0], [1.23, 1.89, 9.49], [9.64, 8.37, 1.02], [3.1, 5.1, 0.37], [2.57, 9.34, 4.15], [8.81, 0.42, 1.22], [0.35, 10.41, 10.2], [7.99, 9.39, 9.99], [9.29, 3.37, 0.33], [6.89, 8.38, 6.55], [7.32, 10.43, 4.37], [2.49, 9.86, 7.0], [5.26, 9.56, 8.34], [8.37, 2.64, 2.72], [7.95, 10.71, 7.53], [1.87, 7.0, 2.93], [5.14, 5.14, 1.81], [1.46, 7.82, 0.32], [3.97, 7.64, 1.2], [0.45, 0.85, 7.46], [6.99, 7.37, 4.27], [10.45, 3.33, 5.95], [5.23, 9.5, 3.03], [0.2, 4.18, 9.31], [3.81, 0.87, 2.78], [5.56, 1.29, 7.81], [8.4, 4.2, 4.76], [2.2, 6.32, 8.4], [7.66, 1.64, 9.81], [2.68, 10.32, 1.12], [1.63, 1.01, 4.43], [2.6, 9.05, 9.39], [5.81, 5.01, 9.77], [9.35, 8.59, 5.29], [6.15, 0.99, 1.69], [0.67, 0.91, 1.84], [5.22, 2.1, 10.28], [2.81, 5.74, 5.77], [3.42, 2.57, 0.95], [0.3, 3.22, 3.23], [8.35, 6.05, 0.48], [3.11, 1.27, 7.5], [4.21, 3.59, 6.32], [6.87, 7.75, 1.42], [3.37, 0.63, 9.76], [7.23, 5.8, 6.67], [7.09, 7.33, 9.15], [6.6, 3.53, 0.98], [2.6, 4.43, 2.9]], "Ta": [[7.87, 2.17, 0.95], [2.81, 7.53, 4.81], [4.22, 10.54, 6.99], [9.64, 2.68, 4.19], [5.76, 6.69, 5.56], [7.05, 9.1, 8.38], [3.34, 4.98, 7.49], [3.43, 5.9, 2.1], [5.8, 0.4, 3.64], [0.39, 2.76, 8.01], [9.5, 5.1, 10.15], [8.77, 4.45, 6.63], [1.11, 7.66, 9.15], [0.2, 7.21, 1.93], [7.48, 1.64, 8.0], [2.09, 10.74, 2.96], [4.34, 0.8, 0.77], [10.39, 10.3, 1.07], [4.81, 4.0, 0.11], [1.69, 10.8, 8.78]]}}, "density": {"method": "The volume that VASP's r²SCAN+rVV10 gave after the learned potential's quench.", "known_error": "It was 4% from the measured density (root mean square) in 45 oxide glasses and dense films.", "g_per_cm3": 7.21}, "thermal_conductivity": {"method": "Calculated by the harmonic theory of Allen and Feldman, in r²SCAN+rVV10 without spin, by our plane-wave PAW DFT code. That relaxed the cell's atoms again at its volume, to 0.003 eV/Å, and found its force constants by perturbation theory, at 500 eV and Γ. They were interpolated to 4×4×4 wavevectors, with the long-ranged forces of the Born charges. A mode's diffusivity sums its couplings to the others by the heat flux, and we gave that sum's delta function a Gaussian's standard deviation of 1.2 meV, which is four spacings of the lower half of the modes. The modes have Bose–Einstein statistics, and the structure is frozen at every temperature. Anharmonicity, the long free paths of sound waves, any electrons' heat and a film's interfaces are left out.", "known_error": "It usually reads low, and it failed its check on films. For about 55 bulk oxide glasses at room temperature, it gave a median 0.8 of the measured value, and 0.65 to 1.1 for eight in ten. About a quarter of those were measured as diffusivities, which we multiplied by our own heat capacities. For 19 oxide and nitride films the median was 0.8 too, but that range was 0.5 to 1.6, and it predicted the changes between one laboratory's films no better than assuming none. In–Zn and In–Ga–Zn oxides read 0.45 to 0.75, and no oxide of Hf or Zr could be checked. Other temperatures are nearly unchecked, and the cold values can be much lower still, as Si₃N₄'s was at 100 K.", "at_300_k_w_per_m_k": 0.801, "along_x_y_and_z_at_300_k_w_per_m_k": [0.797, 0.825, 0.782], "by_temperature_w_per_m_k": {"100 K": 0.39, "150 K": 0.544, "200 K": 0.658, "250 K": 0.741, "300 K": 0.801, "400 K": 0.88, "500 K": 0.925, "600 K": 0.953}}, "dielectric_response": {"method": "Perturbation theory in r²SCAN+rVV10 by our DFT code, on a shifted 2×2×2 mesh, with the ions' part from the harmonic modes at Γ. One soft mode can dominate that part in a cell.", "known_error": "These weren't themselves checked against measurements. In 356 oxide cells both constants were a median 2% above those of a method in VASP, whose static constant erred by about 25% against measured oxides. That one was 1.6 to 1.8 times too high for five of nine films with much La or Zr, and only 0.4 to 0.6 of the four highest measured constants, those of Nb₂O₅, SrTa₂O₆, LaLuO₃ and a bismuth borate.", "electronic_dielectric_constant": 4.24, "static_dielectric_constant": 21.9, "mean_born_charges_e": {"Al": 3.11, "La": 4.5, "O": -2.4, "Ta": 6.02}}, "run_times": ["r²SCAN+rVV10 relaxation, perturbation theory with a field and Allen–Feldman sums in our DFT code (100 atoms): 548 s on 16 vCPUs (AMD EPYC)."]}